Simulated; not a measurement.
{"formula": "Ge14Si17P", "space_group": "Pm", "property": "Bader charges", "method": {"name": "r²SCAN, with Bader's analysis of the density", "program": "our DFT code", "known_error": "In our tests on over 100 crystals, our DFT code's and VASP's mean charges of an element differed by 0.01 e in the median, and by about 0.3 e at most, in perchlorates, where our DFT code's match a calculation with all the electrons."}, "notes": ["Sites are numbered by element in the order of the structure's list, and are given only where an element's atoms differ by 0.05 e or more.", "A Bader charge is not an oxidation state: in a salt it's usually smaller, and in an alloy it also counts how the atoms share the space.", "Our own script averages the atoms' charges, and gives any maximum of the density on a bond between two like atoms of a non-metal or metalloid to those atoms.", "Electrons between the atoms, as in an electride, count as an atom's unless the density has a maximum there."], "values": {"mean_charges_e": {"Ge": -0.21, "Si": 0.27, "P": -1.61}, "charges_of_unlike_sites_e": {"Ge1": -0.28, "Ge2": -0.28, "Ge3": -0.28, "Ge4": -0.24, "Ge5": -0.11, "Ge6": -0.1, "Ge7": -0.1, "Ge8": -0.18, "Ge9": -0.27, "Ge10": -0.09, "Ge11": -0.17, "Ge12": -0.18, "Ge13": -0.35, "Ge14": -0.27, "Si1": 0.19, "Si2": 0.26, "Si3": 0.28, "Si4": 0.11, "Si5": 0.1, "Si6": 0.19, "Si7": 0.77, "Si8": 0.1, "Si9": 0.1, "Si10": 0.11, "Si11": 0.3, "Si12": 0.26, "Si13": 0.19, "Si14": 0.57, "Si15": 0.27, "Si16": 0.27, "Si17": 0.45}, "mean_basin_volumes_Å3": {"Ge": 22.8, "Si": 19.3, "P": 26.6}}, "structure": {"cell": {"a": 5.501, "b": 3.931, "c": 31.171, "beta": 90.03}, "sites": [["Ge", "1a", 0, 0, 0], ["Ge", "1a", -0.0004, 0, 0.2499], ["Ge", "1a", -0.0005, 0, 0.5013], ["Ge", "1a", 0.0077, 0, 0.7471], ["Ge", "1a", 0.0098, 0, 0.8759], ["Ge", "1a", 0.2487, 0, 0.5662], ["Ge", "1a", 0.2499, 0, 0.3148], ["Ge", "1a", 0.2613, 0, 0.8117], ["Ge", "1a", 0.2601, 0, 0.0638], ["Ge", "1b", 0.5098, 0.5, 0.3139], ["Ge", "1b", 0.5123, 0.5, 0.5671], ["Ge", "1b", 0.7495, 0.5, 0.8747], ["Ge", "1b", 0.7595, 0.5, 0.126], ["Ge", "1b", 0.7604, 0.5, 0.3791], ["Si", "1a", 0.0083, 0, 0.6301], ["Si", "1a", 0.0106, 0, 0.1268], ["Si", "1a", 0.0098, 0, 0.3787], ["Si", "1a", 0.2594, 0, 0.188], ["Si", "1a", 0.2601, 0, 0.4397], ["Si", "1a", 0.2601, 0, 0.9385], ["Si", "1a", 0.285, 0, 0.6877], ["Si", "1b", 0.4998, 0.5, 0.9383], ["Si", "1b", 0.5007, 0.5, 0.1884], ["Si", "1b", 0.5003, 0.5, 0.4412], ["Si", "1b", 0.5101, 0.5, 0.8102], ["Si", "1b", 0.5104, 0.5, 0.0625], ["Si", "1b", 0.7495, 0.5, -0.0002], ["Si", "1b", 0.7562, 0.5, 0.7482], ["Si", "1b", 0.75, 0.5, 0.2498], ["Si", "1b", 0.7505, 0.5, 0.5025], ["Si", "1b", 0.7685, 0.5, 0.63], ["P", "1b", 0.5076, 0.5, 0.6884]], "relaxed_in": "r²SCAN", "starting_structure": "a calculated one from the Open Quantum Materials Database"}, "ground_state": {"method": "r²SCAN", "program": "our DFT code", "energy_above_hull_meV_per_atom": 34, "magnetic_order": "none"}, "run_times": {"this_property": ["Our DFT code, r²SCAN single point with Bader charges (32 atoms, 140 k-points): 86 s on 16 vCPUs (Intel Xeon)."]}}